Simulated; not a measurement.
{"material": "NiAl on AlN(10-10)", "family": "contacts to nitride semiconductors", "design": {"semiconductor": "AlN", "face": "(10-10)", "contact": "NiAl"}, "name": "NiAl on AlN(10-10)", "semiconductor": "AlN", "semiconductor_face": "(10-10)", "contact": "NiAl", "contact_structure": "CsCl type", "contact_space_group": "Pm-3m", "spin": "none, so any magnetic order is left out", "terminating_element": null, "segregated_element": null, "method": "Periodic cells of alternating semiconductor and contact, each with two interfaces and its own orientation of the contact, which takes the strain. The learned potential PET-MAD chose each cell's endings and arrangement. Our DFT code then relaxed all but the semiconductor's middle in r²SCAN (PAW, 480 eV). A barrier joins r²SCAN's Fermi level to the bulk's HSE06 band edges through the electrostatic potential in that middle, with spin–orbit coupling in the valence edge. It and the interface energy are means of the cell's two interfaces. The interface energy is against the bulk semiconductor and the strained contact, whose strain energy is the learned potential's, at the chemical potentials given, which are in the middle of any range that is left free, and against the pure element for any added atoms. That with no reservoir has each cell at the potentials that favour it least, of those that the two crystals allow. A relaxation has settled once its forces are under 0.12 eV/Å and the next step promises under 0.03 eV, or once they are under 0.35 eV/Å and two steps have gained under 0.03 eV.", "check_against_measurements": {"summary": "This method failed its comparison with measurements on such contacts. Against published electron barriers of 13 contacts on GaN and AlN, it was 1.16 eV off (root mean square), though studies of n-type and p-type layers differ by more than that among themselves. Within one study, the difference between two contacts was 1.00 eV off, which is worse than the 0.42 eV of predicting none. AlGaN₂, BN, most compounds and interface energies are unchecked. That comparison came before the search was made to favour stoichiometric faces, and a rerun of most of its cases was still worse than predicting none. The calculated gaps of GaN and AlN are 3.15 and 5.61 eV, against a measured 3.43 (Liu et al., MRS Proceedings) and 6.02 (Physical Review B 82, 075208, 2010). So these values are this method's, and aren't known to be a real contact's.", "properties": {}}, "notes": ["with one cell, the barrier is that of the arrangement found, and another search could give a different one", "every interface is clean and at 0 K; the search lets the outer 3 to 4 Å of each crystal mix, which for a reactive metal can take up most or all of the contact, as that may be only 11 Å thick", "the search is short and can miss the lowest arrangement, and the barriers have no image lowering or band bending", "the k-mesh is shifted to leave out the zone's centre, so states at a band's very edge aren't sampled; a negative barrier means that the Fermi level lies in the band, and its size is rough", "VASP supplied the band edges' small steps from the k-mesh to the true extrema, and the spin–orbit shift", "in choosing the cells, any more or less N than a stoichiometric face has was priced at whichever end of the semiconductor's range of chemical potentials favours it least"], "electron_barrier_eV": 2.76, "hole_barrier_eV": 2.85, "hse06_band_gap_eV": 5.61, "interface_energy_J_per_m2": 2.14, "interface_energy_with_no_reservoir_J_per_m2": 2.37, "values_are": "means over the cells", "cells_without_a_result": 0, "barrier_standard_error_eV": 0.27, "barrier_standard_error_is": "from the 0.27 eV by which such a contact's cells usually scatter", "chemical_potentials_against_the_elements_eV": {"Al": -0.68, "N": -2.59, "Ni": -0.68}, "cells": [{"contact_face": "(110)", "contact_strains_percent": [6.4, -6.1], "area_angstrom2": 46.3, "formula": "Al82N54Ni26", "electron_barrier_eV": 2.76, "hole_barrier_eV": 2.85, "interface_energy_J_per_m2": 2.14, "k_mesh": [6, 4, 1], "largest_force_eV_per_angstrom": 0.115, "relaxation_settled": true, "thickest_mixed_layer_angstrom": 0.0, "contact_atoms": 54, "contact_atoms_over_3.6_angstrom_from_the_semiconductors": 40, "structure_from_the_learned_potential": {"lattice_angstrom": [[3.106, 4.974, 0.0], [-6.212, 4.974, 0.0], [0.001, -2.487, 38.695]], "species": ["Al", "Al", "Al", "Al", "Ni", "Ni", "Ni", "Ni", "Ni", "Al", "Al", "Ni", "Ni", "Al", "Al", "N", "Al", "N", "N", "Al", "Al", "Al", "N", "Al", "N", "Al", "N", "N", "Al", "N", "Al", "N", "Al", "N", "N", "N", "Al", "Al", "Al", "Al", "N", "Al", "N", "Al", "N", "Al", "N", "Al", "N", "Al", "N", "Al", "N", "Al", "N", "Al", "N", "Al", "N", "Al", "N", "Al", "N", "Al", "N", "Al", "N", "Al", "N", "Al", "N", "Al", "N", "Al", "N", "Al", "N", "Al", "N", "Al", "N", "Al", "N", "Al", "N", "Al", "N", "Al", "N", "Al", "N", "Al", "N", "Al", "N", "Al", "N", "Al", "N", "Al", "Al", "Al", "N", "N", "N", "Al", "N", "Al", "N", "Al", "N", "N", "Al", "N", "Al", "N", "Al", "Al", "Al", "N", "N", "Al", "N", "Al", "Al", "Ni", "Ni", "Al", "Al", "Ni", "Ni", "Ni", "Ni", "Ni", "Al", "Al", "Al", "Al", "Ni", "Al", "Ni", "Al", "Ni", "Al", "Ni", "Al", "Ni", "Al", "Ni", "Al", "Ni", "Al", "Ni", "Al", "Ni", "Al", "Ni", "Al", "Ni", "Al", "Ni", "Al"], "cartesian_positions_angstrom": [[2.3, 4.254, -15.365], [0.829, 1.91, -15.368], [-2.33, 4.297, -15.297], [-0.748, 6.837, -15.27], [-3.054, 6.811, -15.339], [-4.694, 4.196, -15.324], [-1.491, 1.946, -15.328], [-0.016, 4.33, -15.342], [-0.008, 0.586, -13.626], [-3.93, 5.533, -13.509], [0.82, 5.701, -13.458], [-1.534, 5.501, -13.337], [-3.108, 3.15, -13.207], [-2.534, 8.022, -13.148], [-0.53, 3.016, -13.112], [-3.073, 8.095, -11.296], [-0.008, 0.064, -11.275], [-0.036, 3.094, -11.241], [-3.099, 3.068, -11.162], [-3.045, 4.913, -11.116], [-0.074, 4.972, -11.091], [-4.64, 7.486, -10.411], [-4.643, 5.593, -10.352], [-1.558, 7.483, -10.321], [1.54, 5.558, -10.312], [-1.566, 2.468, -10.302], [-1.572, 5.598, -10.223], [1.555, 3.074, -8.581], [-4.661, 4.995, -8.52], [-1.558, 8.072, -8.532], [1.557, 4.969, -8.502], [-1.551, 3.078, -8.52], [-1.56, 4.972, -8.446], [0.0, 0.598, -7.632], [0.006, 5.569, -7.612], [-3.118, 5.578, -7.611], [-3.111, 7.477, -7.632], [0.01, 2.494, -7.632], [-0.007, 7.471, -7.618], [-3.111, 4.987, -5.815], [-3.107, 3.089, -5.832], [0.001, 0.014, -5.824], [-3.109, 8.063, -5.84], [0.004, 4.983, -5.814], [0.004, 3.085, -5.841], [-1.553, 7.475, -4.931], [-1.553, 5.576, -4.931], [1.553, 2.501, -4.931], [-4.659, 5.576, -4.931], [-1.553, 2.501, -4.931], [1.553, 5.576, -4.931], [-1.553, 4.988, -3.138], [-1.553, 3.089, -3.138], [-4.659, 4.988, -3.138], [-1.553, 8.062, -3.138], [1.553, 4.988, -3.138], [1.553, 3.089, -3.138], [-3.106, 2.501, -2.242], [0.0, 5.576, -2.242], [-3.106, 7.475, -2.242], [-3.106, 5.576, -2.242], [0.0, 2.501, -2.242], [0.0, 0.602, -2.242], [0.0, 4.988, -0.448], [0.0, 3.089, -0.448], [-3.106, 4.988, -0.448], [-3.106, 3.089, -0.448], [0.0, 0.014, -0.448], [-3.106, 8.062, -0.448], [-1.553, 2.501, 0.448], [1.553, 5.576, 0.448], [-1.553, 7.475, 0.448], [-1.553, 5.576, 0.448], [1.553, 2.501, 0.448], [-4.659, 5.576, 0.448], [1.553, 4.988, 2.242], [1.553, 3.089, 2.242], [-1.553, 4.988, 2.242], [-1.553, 3.089, 2.242], [-4.659, 4.988, 2.242], [-1.553, 8.062, 2.242], [0.0, 2.501, 3.138], [0.0, 0.602, 3.138], [-3.106, 2.501, 3.138], [0.0, 5.576, 3.138], [-3.106, 7.475, 3.138], [-3.106, 5.576, 3.138], [0.0, 0.014, 4.931], [-3.106, 8.062, 4.931], [0.0, 4.988, 4.931], [0.0, 3.089, 4.931], [-3.106, 4.988, 4.931], [-3.106, 3.089, 4.931], [1.548, 2.501, 5.815], [-4.66, 5.577, 5.832], [-1.551, 2.502, 5.824], [1.55, 5.577, 5.84], [-1.549, 7.471, 5.814], [-1.55, 5.573, 5.84], [-4.664, 4.987, 7.618], [-1.541, 4.983, 7.632], [1.55, 4.993, 7.632], [1.544, 3.093, 7.611], [-1.544, 8.059, 7.612], [-1.55, 3.087, 7.631], [-3.11, 7.462, 8.447], [-3.102, 5.567, 8.52], [0.006, 7.458, 8.5], [-0.003, 0.615, 8.532], [0.001, 2.512, 8.52], [0.003, 5.564, 8.581], [-3.121, 8.088, 10.224], [-3.116, 4.959, 10.303], [-3.114, 3.076, 10.31], [-3.107, 9.973, 10.322], [0.02, 3.11, 10.351], [0.022, 5.004, 10.412], [-1.622, 7.465, 11.092], [-4.595, 7.405, 11.117], [-4.649, 5.559, 11.162], [-1.586, 5.586, 11.244], [-1.557, 2.554, 11.272], [1.59, 5.613, 11.296], [-2.083, 5.505, 13.111], [2.125, 5.539, 13.146], [-4.66, 5.644, 13.21], [-3.085, 7.991, 13.336], [-3.836, 3.212, 13.462], [0.732, 3.051, 13.513], [-1.558, 3.076, 13.623], [-1.571, 6.819, 15.344], [-0.035, 1.71, 15.323], [-3.043, 4.434, 15.33], [1.607, 4.329, 15.342], [-2.299, 9.325, 15.271], [-3.883, 6.785, 15.299], [-0.723, 4.398, 15.369], [0.746, 6.744, 15.364], [-3.095, 8.064, 17.318], [2.344, 5.555, 17.369], [0.014, 5.571, 17.361], [-0.761, 8.078, 17.318], [-4.643, 5.559, 17.307], [0.785, 3.057, 17.318], [-1.538, 3.08, 17.372], [-2.315, 5.588, 17.366], [-1.537, 6.83, 19.345], [-2.317, 9.3, 19.339], [1.562, 4.308, 19.346], [0.79, 6.811, 19.364], [-3.096, 4.308, 19.351], [-3.869, 6.811, 19.334], [0.016, 1.857, 19.353], [-0.764, 4.327, 19.359], [0.015, 5.559, 21.39], [-0.767, 8.03, 21.379], [-3.091, 8.052, 21.325], [2.344, 5.587, 21.332], [-1.541, 3.089, 21.378], [-2.315, 5.553, 21.33], [-4.645, 5.57, 21.335], [0.792, 3.105, 21.38]]}, "structure_relaxed_in_r2scan": {"lattice_angstrom": [[3.106, 4.974, 0.0], [-6.212, 4.974, 0.0], [0.012, -2.473, 38.686]], "species": ["Al", "Al", "Al", "Al", "Ni", "Ni", "Ni", "Ni", "Ni", "Al", "Al", "Ni", "Ni", "Al", "Al", "N", "Al", "N", "N", "Al", "Al", "Al", "N", "Al", "N", "Al", "N", "N", "Al", "N", "Al", "N", "Al", "N", "N", "N", "Al", "Al", "Al", "Al", "N", "Al", "N", "Al", "N", "Al", "N", "Al", "N", "Al", "N", "Al", "N", "Al", "N", "Al", "N", "Al", "N", "Al", "N", "Al", "N", "Al", "N", "Al", "N", "Al", "N", "Al", "N", "Al", "N", "Al", "N", "Al", "N", "Al", "N", "Al", "N", "Al", "N", "Al", "N", "Al", "N", "Al", "N", "Al", "N", "Al", "N", "Al", "N", "Al", "N", "Al", "N", "Al", "Al", "Al", "N", "N", "N", "Al", "N", "Al", "N", "Al", "N", "N", "Al", "N", "Al", "N", "Al", "Al", "Al", "N", "N", "Al", "N", "Al", "Al", "Ni", "Ni", "Al", "Al", "Ni", "Ni", "Ni", "Ni", "Ni", "Al", "Al", "Al", "Al", "Ni", "Al", "Ni", "Al", "Ni", "Al", "Ni", "Al", "Ni", "Al", "Ni", "Al", "Ni", "Al", "Ni", "Al", "Ni", "Al", "Ni", "Al", "Ni", "Al", "Ni", "Al"], "cartesian_positions_angstrom": [[2.264, 4.241, -15.36], [0.832, 1.869, -15.365], [-2.372, 4.283, -15.287], [-0.746, 6.809, -15.249], [-3.041, 6.815, -15.364], [-4.726, 4.156, -15.311], [-1.495, 1.947, -15.325], [-0.068, 4.273, -15.347], [-0.01, 0.556, -13.618], [-3.94, 5.547, -13.523], [0.819, 5.63, -13.485], [-1.551, 5.462, -13.357], [-3.098, 3.118, -13.171], [-2.568, 8.027, -13.158], [-0.484, 2.952, -13.112], [-3.064, 8.096, -11.294], [-0.008, 0.067, -11.272], [-0.034, 3.116, -11.245], [-3.095, 3.098, -11.146], [-3.045, 4.945, -11.122], [-0.061, 4.995, -11.112], [-4.64, 7.495, -10.417], [-4.646, 5.602, -10.337], [-1.552, 7.494, -10.327], [1.548, 5.572, -10.3], [-1.56, 2.486, -10.31], [-1.562, 5.611, -10.22], [1.557, 3.082, -8.576], [-4.659, 5.002, -8.526], [-1.556, 8.08, -8.526], [1.558, 4.978, -8.509], [-1.548, 3.088, -8.514], [-1.555, 4.982, -8.459], [0.003, 0.603, -7.627], [0.009, 5.575, -7.608], [-3.115, 5.582, -7.61], [-3.109, 7.482, -7.638], [0.012, 2.5, -7.637], [-0.003, 7.477, -7.624], [-3.11, 4.989, -5.82], [-3.106, 3.09, -5.83], [0.001, 0.015, -5.828], [-3.109, 8.064, -5.838], [0.003, 4.985, -5.818], [0.004, 3.086, -5.838], [-1.553, 7.475, -4.931], [-1.553, 5.576, -4.931], [1.553, 2.501, -4.931], [-4.659, 5.576, -4.931], [-1.553, 2.501, -4.931], [1.553, 5.576, -4.931], [-1.553, 4.988, -3.138], [-1.553, 3.089, -3.138], [-4.659, 4.988, -3.138], [-1.553, 8.062, -3.138], [1.553, 4.988, -3.138], [1.553, 3.089, -3.138], [-3.106, 2.501, -2.242], [0.0, 5.576, -2.242], [-3.106, 7.475, -2.242], [-3.106, 5.576, -2.242], [0.0, 2.501, -2.242], [0.0, 0.602, -2.242], [0.0, 4.988, -0.448], [0.0, 3.089, -0.448], [-3.106, 4.988, -0.448], [-3.106, 3.089, -0.448], [0.0, 0.014, -0.448], [-3.106, 8.062, -0.448], [-1.553, 2.501, 0.448], [1.553, 5.576, 0.448], [-1.553, 7.475, 0.448], [-1.553, 5.576, 0.448], [1.553, 2.501, 0.448], [-4.659, 5.576, 0.448], [1.553, 4.988, 2.242], [1.553, 3.089, 2.242], [-1.553, 4.988, 2.242], [-1.553, 3.089, 2.242], [-4.659, 4.988, 2.242], [-1.553, 8.062, 2.242], [0.0, 2.501, 3.138], [0.0, 0.602, 3.138], [-3.106, 2.501, 3.138], [0.0, 5.576, 3.138], [-3.106, 7.475, 3.138], [-3.106, 5.576, 3.138], [0.0, 0.014, 4.931], [-3.106, 8.062, 4.931], [0.0, 4.988, 4.931], [0.0, 3.089, 4.931], [-3.106, 4.988, 4.931], [-3.106, 3.089, 4.931], [1.549, 2.502, 5.821], [-4.659, 5.577, 5.83], [-1.551, 2.503, 5.829], [1.55, 5.577, 5.838], [-1.549, 7.473, 5.818], [-1.549, 5.574, 5.838], [-4.661, 4.991, 7.624], [-1.54, 4.988, 7.637], [1.55, 4.996, 7.638], [1.545, 3.096, 7.611], [-1.543, 8.063, 7.609], [-1.549, 3.092, 7.628], [-3.107, 7.471, 8.46], [-3.1, 5.576, 8.515], [0.006, 7.466, 8.51], [-0.002, 0.621, 8.527], [0.001, 2.517, 8.527], [0.005, 5.57, 8.576], [-3.113, 8.101, 10.221], [-3.111, 4.975, 10.311], [-3.109, 3.088, 10.302], [-3.102, 9.984, 10.328], [0.015, 3.119, 10.338], [0.02, 5.011, 10.419], [-1.612, 7.486, 11.113], [-4.596, 7.435, 11.123], [-4.646, 5.587, 11.147], [-1.585, 5.606, 11.246], [-1.559, 2.557, 11.273], [1.597, 5.612, 11.296], [-2.033, 5.447, 13.114], [2.096, 5.549, 13.16], [-4.646, 5.614, 13.173], [-3.096, 7.957, 13.358], [-3.832, 3.151, 13.485], [0.727, 3.069, 13.526], [-1.555, 3.051, 13.619], [-1.611, 6.77, 15.349], [-0.058, 1.679, 15.313], [-3.039, 4.443, 15.327], [1.627, 4.34, 15.366], [-2.29, 9.305, 15.25], [-3.916, 6.78, 15.289], [-0.712, 4.366, 15.366], [0.72, 6.739, 15.363], [-3.101, 8.056, 17.284], [2.336, 5.565, 17.382], [0.004, 5.56, 17.348], [-0.769, 8.067, 17.319], [-4.656, 5.541, 17.256], [0.774, 3.039, 17.32], [-1.552, 3.069, 17.359], [-2.329, 5.56, 17.381], [-1.551, 6.828, 19.323], [-2.322, 9.29, 19.327], [1.555, 4.291, 19.322], [0.774, 6.8, 19.368], [-3.104, 4.291, 19.366], [-3.885, 6.8, 19.321], [0.002, 1.855, 19.366], [-0.769, 4.317, 19.362], [0.005, 5.544, 21.432], [-0.777, 8.014, 21.368], [-3.104, 8.044, 21.33], [2.331, 5.562, 21.307], [-1.547, 3.084, 21.405], [-2.321, 5.566, 21.306], [-4.654, 5.563, 21.34], [0.786, 3.095, 21.37]]}}], "notes_on_the_results": {"notes": ["the search could add or remove atoms at the chemical potentials given, as if from a reservoir, and the interface energy includes what that gained; had the two crystals been their only source, with pure elements left over, the same cells would give 2.37 J/m², or less if those elements reacted in turn"]}, "run_times": ["structure search with the learned potential PET-MAD (162 atoms): 756 s on 16 vCPUs (AMD EPYC).", "r²SCAN relaxation in our DFT code (162 atoms): 83 s on 16 vCPUs (AMD EPYC).", "r²SCAN single point in our DFT code (162 atoms): 946 s on 16 vCPUs (AMD EPYC)."]}